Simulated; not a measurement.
{"layers_of": "P", "formula": "P", "series": "Only the coverage changes.", "face": "Co(0001)", "about": "Part of a network of reactions for the thermal atomic layer deposition of Co on itself. The slab was cut from the crystal at rev-vdW-DF2's lattice (a = 2.478, c = 4.003 Å), and is 6.0 Å thick, with its lowest 50% of atoms held. It's a magnet in rev-vdW-DF2, with up to 1.7 μB on an atom, and the learned potentials that proposed its structures take no spin. In rev-vdW-DF2's tests of this slab with Cl, CO and an adatom, a finer k-mesh than the energies' moved an energy of adsorption by up to 0.02 eV (1.2%), a wider cell (where the site was the same) by 0.01 eV (0.7%), and more held layers by 0.02 eV (0.9%), where the percentages are of those energies' mean size. r²SCAN+rVV10 makes the clean slab a stronger magnet than rev-vdW-DF2 does (1.80 μB an atom against 1.67), and can stand apart on it: counted from CH₄ and H₂, it puts a C atom 0.67 eV higher, against at most 0.13 on the pure metals without spin.", "method": "Plane-wave PAW DFT in our DFT code. rev-vdW-DF2 made the structures and vibrations, from starts that learned potentials proposed, and r²SCAN+rVV10, optB88-vdW and RPBE are single points on those structures. optB88-vdW is close kin to rev-vdW-DF2, so their agreement shows little. RPBE has no dispersion, so it binds large fragments too weakly, to the slab and to each other. A star marks what is adsorbed. Energies are electronic, with no zero-point energy unless they say so. PET-MAD ran with D3 dispersion. The slab is Co64, with its lowest 32 atoms held, in a cell of 0.85 nm² by 22.5 Å, with a dipole correction. Its k-mesh is 2×2 shifted for structures and 3×3 shifted for energies, which are extrapolated from a Gaussian smearing of 0.2 eV. Each energy had a search for lower electronic states. rev-vdW-DF2's also tested for a magnet, and the other methods have spin only where it found one. Each layer is the lowest that was found with every copy whole and touching the slab, and with no atom of the slab over about 1.8 Å from its site. It has to repeat with the cell, so an order that doesn't fit is missed. Copies may not come within bonding distance, of about 1.25 single bonds, except by metal, Si or B atoms, or as bare P. Nothing here tests a layer against breaking up, or against a compound of the film.", "known_errors": ["Against 9 binding energies of H, O and small molecules on Ru, Rh and Ir, derived from measurements, the mean absolute error was 0.33 eV (29% of the mean size) in rev-vdW-DF2, 0.49 (43%) in r²SCAN+rVV10, 0.33 (29%) in optB88-vdW and 0.29 (25%) in RPBE. In rev-vdW-DF2, all of them were too strong. RPBE's error is mostly that of NH₃ and two alkanes, which it binds too weakly or not at all. In rev-vdW-DF2, 7 differences between them of over 0.2 eV (0.61 on average) were 25% off, and 100% had the right sign. So rev-vdW-DF2 missed our pass mark (0.2 eV and 25%, with differences under 50% off and 85% right in sign). Trends between faces are barely tested. No measured case had a halogen, a precursor or a large ligand, or was on Mo or a compound.", "Against the 7 densest layers seen in vacuum on Ru and Rh, the mean absolute error was 0.10 of a layer (17% of the mean size) in rev-vdW-DF2, 0.14 (23%) in r²SCAN+rVV10, 0.10 (17%) in optB88-vdW and 0.08 (14%) in RPBE. Ours end where one more molecule binds by under 30 kT, partly at assumed temperatures, and Cl's and Br's were 56% and 31% too dense in rev-vdW-DF2, though slow sticking may limit the measured ones. Against 2 measured falls of binding with coverage on Ru, the mean absolute error was 0.18 eV (41% of the mean size) in rev-vdW-DF2, 0.15 (34%) in r²SCAN+rVV10, 0.18 (40%) in optB88-vdW and 0.07 (16%) in RPBE. So rev-vdW-DF2 met our pass mark (20% in the layers, and 0.2 eV and 50% in the falls). No measured case was of a large ligand, or on Mo or a compound.", "For 42 random fragments and faces, a search twice as long from another seed differed by 0.010 eV a copy on average over 216 counts (4% of their mean change with coverage), and 0.24 at worst, where no atom of the slab had moved by over 0.8 Å. Where one had, it was 0.037 eV a copy on average over 69 counts (11% of their mean change with coverage), and 0.23 at worst.", "In 54 random cases with no spin in the narrower cells, VASP's r²SCAN+rVV10 gave the changes in a copy's mean energy with coverage within 0.011 eV of this program's on average (2.4% of their mean size), and 0.05 eV at worst."], "search": "At each count the learned potential PET-MAD began 64 to 80 relaxations, of ordered and random arrangements and of changes to the lowest. Another learned potential also ranked the lowest, with short anneals. DFT relaxed up to 4 of each count, and a lower one may exist.", "reaction": "PH3(g) → P* + 1.5 H2(g)", "how_to_read": "A further copy's energy is the mean for those added since the row before. Structures have z from the clean slab's highest atom. Only the last listed copy vibrates, with everything else still, and it needn't be a typical one.", "clean_face_in_rev-vdW-DF2": {"sides_Å": [[9.91, 0.0], [-4.96, 8.58]], "repeats_of_its_smallest_cell": 16, "work_function_eV": 5.21, "highest_atoms_Å": "Co 0.00 1.43 -1.94; Co -1.24 3.57 -1.94; Co -2.48 5.72 -1.94; Co -3.72 7.87 -1.94; Co 2.48 1.43 -1.94; Co 1.24 3.57 -1.94; Co 0.00 5.72 -1.94; Co -1.24 7.87 -1.94; Co 4.96 1.43 -1.94; Co 3.72 3.57 -1.94; Co 2.48 5.72 -1.94; Co 1.24 7.87 -1.94; Co 7.44 1.43 -1.94; Co 6.20 3.58 -1.94; Co 4.96 5.72 -1.94; Co 3.72 7.87 -1.94; Co 1.24 0.71 0.00; Co 0.00 2.86 0.00; Co -1.24 5.01 0.00; Co -2.48 7.15 0.00; Co 3.72 0.72 0.00; Co 2.47 2.86 0.00; Co 1.24 5.01 0.00; Co 0.00 7.15 0.00; Co 6.19 0.71 0.00; Co 4.95 2.86 0.00; Co 3.72 5.01 0.00; Co 2.48 7.15 0.00; Co 8.67 0.71 0.00; Co 7.43 2.86 0.00; Co 6.19 5.01 0.00; Co 4.95 7.15 0.00"}, "layers": [{"copies": 1, "per_nm²": 1.2, "each_further_copy_eV": {"rev-vdW-DF2": -1.53, "r²SCAN+rVV10": -1.22, "optB88-vdW": -1.47, "RPBE": -0.98, "range": "0.55 eV, 42% of their mean size (0.31 eV without RPBE)", "signs": "agree"}, "in_rev-vdW-DF2": {"copies_by_their_bonds": {"P to 3 Co": 1}, "bonds_to_the_slab_Å": {"P–Co": "2.17"}, "mean_bader_charge_e": -0.19, "work_function_eV": 5.24, "moment_of_the_cell_μB": {"clean": 106.89, "with_it": 105.22}, "largest_move_of_a_slab_atom_Å": 0.08, "the_last_copy's_wavenumbers_cm-1": "190 195 339", "structure_Å": "P 3.71 7.87 1.59"}}, {"copies": 4, "per_nm²": 4.7, "each_further_copy_eV": {"rev-vdW-DF2": -1.53, "r²SCAN+rVV10": -1.18, "optB88-vdW": -1.47, "RPBE": -0.93, "range": "0.60 eV, 47% of their mean size (0.35 eV without RPBE)", "signs": "agree"}, "mean_of_all_copies_eV": {"rev-vdW-DF2": -1.53, "r²SCAN+rVV10": -1.19, "optB88-vdW": -1.47, "RPBE": -0.94}, "in_rev-vdW-DF2": {"copies_by_their_bonds": {"P to 3 Co": 4}, "bonds_to_the_slab_Å": {"P–Co": "2.16 to 2.17"}, "to_the_nearest_other_copy_Å": "4.95", "mean_bader_charge_e": -0.17, "work_function_eV": 5.34, "moment_of_the_cell_μB": {"clean": 106.89, "with_it": 99.29}, "largest_move_of_a_slab_atom_Å": 0.07, "the_last_copy's_wavenumbers_cm-1": "191 199 350", "structure_Å": "P 1.23 3.58 1.59; P 6.18 3.58 1.59; P 3.70 7.88 1.59; P -1.25 7.87 1.59"}}, {"copies": 6, "per_nm²": 7.1, "each_further_copy_eV": {"rev-vdW-DF2": -1.27, "r²SCAN+rVV10": -1.3, "optB88-vdW": -1.15, "RPBE": -0.73, "range": "0.57 eV, 51% of their mean size (0.15 eV without RPBE)", "signs": "agree"}, "mean_of_all_copies_eV": {"rev-vdW-DF2": -1.44, "r²SCAN+rVV10": -1.23, "optB88-vdW": -1.36, "RPBE": -0.87}, "in_rev-vdW-DF2": {"copies_by_their_bonds": {"P to 3 Co": 6}, "bonds_to_the_slab_Å": {"P–Co": "2.15 to 2.23"}, "to_the_nearest_other_copy_Å": "2.94 to 3.05", "mean_bader_charge_e": -0.1, "work_function_eV": 5.42, "moment_of_the_cell_μB": {"clean": 106.89, "with_it": 96.77}, "largest_move_of_a_slab_atom_Å": 0.1, "the_last_copy's_wavenumbers_cm-1": "166 203 355", "structure_Å": "P 3.73 6.64 1.64; P -1.23 3.59 1.70; P 3.72 3.59 1.70; P 1.26 1.97 1.68; P 6.22 1.97 1.68; P -1.22 6.64 1.64"}}, {"copies": 8, "per_nm²": 9.4, "each_further_copy_eV": {"rev-vdW-DF2": -1.2, "r²SCAN+rVV10": -0.95, "optB88-vdW": -1.04, "RPBE": -0.61, "range": "0.59 eV, 62% of their mean size (0.25 eV without RPBE)", "signs": "agree"}, "mean_of_all_copies_eV": {"rev-vdW-DF2": -1.38, "r²SCAN+rVV10": -1.16, "optB88-vdW": -1.28, "RPBE": -0.8}, "in_rev-vdW-DF2": {"copies_by_their_bonds": {"P to 3 Co": 8}, "bonds_to_the_slab_Å": {"P–Co": "2.17 to 2.26"}, "to_the_nearest_other_copy_Å": "2.47 to 2.88", "contacts_of_bonding_length_between_copies": {"P–P": 3}, "mean_bader_charge_e": -0.08, "work_function_eV": 5.39, "moment_of_the_cell_μB": {"clean": 106.89, "with_it": 94.77}, "largest_move_of_a_slab_atom_Å": 0.1, "the_last_copy's_wavenumbers_cm-1": "194 203 337", "structure_Å": "P 3.68 2.21 1.69; P 3.68 7.89 1.73; P -1.31 7.89 1.71; P 0.05 1.43 1.69; P 1.28 6.40 1.75; P 6.29 6.42 1.72; P -0.03 4.31 1.71; P 6.25 3.50 1.66"}}, {"copies": 9, "per_nm²": 10.6, "each_further_copy_eV": {"rev-vdW-DF2": -0.92, "r²SCAN+rVV10": -0.72, "optB88-vdW": -0.78, "RPBE": -0.3, "range": "0.62 eV, 91% of their mean size (0.20 eV without RPBE)", "signs": "agree"}, "mean_of_all_copies_eV": {"rev-vdW-DF2": -1.33, "r²SCAN+rVV10": -1.11, "optB88-vdW": -1.23, "RPBE": -0.75}, "in_rev-vdW-DF2": {"copies_by_their_bonds": {"P to 3 Co": 9}, "bonds_to_the_slab_Å": {"P–Co": "2.16 to 2.28"}, "to_the_nearest_other_copy_Å": "2.36 to 2.82", "contacts_of_bonding_length_between_copies": {"P–P": 6}, "mean_bader_charge_e": -0.08, "work_function_eV": 5.37, "moment_of_the_cell_μB": {"clean": 106.89, "with_it": 94.29}, "largest_move_of_a_slab_atom_Å": 0.11, "the_last_copy's_wavenumbers_cm-1": "190 205 290", "structure_Å": "P 6.21 6.47 1.75; P -1.15 7.74 1.71; P 3.69 7.98 1.65; P -1.26 3.64 1.71; P 2.33 1.42 1.72; P 4.93 4.21 1.74; P 1.27 6.52 1.70; P 6.12 2.18 1.74; P 1.24 3.62 1.76"}}, {"copies": 10, "per_nm²": 11.8, "each_further_copy_eV": {"rev-vdW-DF2": -0.93, "r²SCAN+rVV10": -0.82, "optB88-vdW": -0.73, "RPBE": -0.43, "range": "0.50 eV, 69% of their mean size (0.20 eV without RPBE)", "signs": "agree"}, "mean_of_all_copies_eV": {"rev-vdW-DF2": -1.29, "r²SCAN+rVV10": -1.08, "optB88-vdW": -1.18, "RPBE": -0.72}, "in_rev-vdW-DF2": {"copies_by_their_bonds": {"P to 3 Co": 10}, "bonds_to_the_slab_Å": {"P–Co": "2.18 to 2.29"}, "to_the_nearest_other_copy_Å": "2.41 to 2.69", "contacts_of_bonding_length_between_copies": {"P–P": 11}, "mean_bader_charge_e": -0.08, "work_function_eV": 5.36, "moment_of_the_cell_μB": {"clean": 106.89, "with_it": 94.87}, "largest_move_of_a_slab_atom_Å": 0.32, "the_last_copy's_wavenumbers_cm-1": "188 212 298", "structure_Å": "P 2.69 4.11 1.78; P 3.71 7.79 1.71; P -1.27 7.80 1.71; P 1.24 2.19 1.75; P 1.24 6.75 1.76; P -3.69 6.40 1.69; P -0.24 4.11 1.78; P 6.18 3.80 1.73; P 7.55 1.40 1.79; P 4.84 1.41 1.79"}}, {"copies": 12, "per_nm²": 14.1, "each_further_copy_eV": {"rev-vdW-DF2": -0.38, "r²SCAN+rVV10": -0.17, "optB88-vdW": -0.18, "RPBE": 0.17, "range": "0.55 eV, 244% of their mean size (0.21 eV without RPBE)", "signs": "differ, but only by RPBE's"}, "mean_of_all_copies_eV": {"rev-vdW-DF2": -1.14, "r²SCAN+rVV10": -0.93, "optB88-vdW": -1.01, "RPBE": -0.57}, "in_rev-vdW-DF2": {"copies_by_their_bonds": {"P to 3 Co": 12}, "bonds_to_the_slab_Å": {"P–Co": "2.21 to 2.33"}, "to_the_nearest_other_copy_Å": "2.33 to 2.58", "contacts_of_bonding_length_between_copies": {"P–P": 16}, "mean_bader_charge_e": -0.07, "work_function_eV": 5.28, "moment_of_the_cell_μB": {"clean": 106.89, "with_it": 94.5}, "largest_move_of_a_slab_atom_Å": 0.27, "the_last_copy's_wavenumbers_cm-1": "184 243 275", "structure_Å": "P 7.28 0.00 1.85; P -4.62 8.39 1.71; P 5.09 1.43 1.83; P -2.35 5.72 1.83; P 2.19 1.60 1.69; P 2.81 4.10 1.70; P 1.16 6.57 1.85; P -1.17 7.76 1.83; P 4.67 5.89 1.69; P 6.26 3.47 1.82; P 8.59 2.28 1.84; P -0.15 4.29 1.85"}}, {"copies": 14, "per_nm²": 16.5, "each_further_copy_eV": {"rev-vdW-DF2": -0.04, "r²SCAN+rVV10": -0.14, "optB88-vdW": 0.09, "RPBE": 0.32, "range": "0.46 eV, 312% of their mean size (0.23 eV without RPBE)", "signs": "differ"}, "mean_of_all_copies_eV": {"rev-vdW-DF2": -0.98, "r²SCAN+rVV10": -0.81, "optB88-vdW": -0.85, "RPBE": -0.44}, "in_rev-vdW-DF2": {"copies_by_their_bonds": {"P to 3 Co": 11, "P to 1 Co": 2, "P to 4 Co": 1}, "bonds_to_the_slab_Å": {"P–Co": "2.15 to 2.73"}, "to_the_nearest_other_copy_Å": "2.25 to 2.50", "contacts_of_bonding_length_between_copies": {"P–P": 23}, "mean_bader_charge_e": -0.08, "work_function_eV": 4.94, "moment_of_the_cell_μB": {"clean": 106.89, "with_it": 96.27}, "largest_move_of_a_slab_atom_Å": 0.25, "the_last_copy_is_bonded": "P to 3 Co", "the_last_copy's_wavenumbers_cm-1": "194 200 285", "structure_Å": "P 5.36 4.14 1.81; P -2.72 5.54 1.86; P 3.72 1.96 1.70; P 3.72 5.28 2.91; P 1.20 7.75 1.79; P 0.48 1.64 1.88; P 0.25 5.53 1.85; P -1.24 8.12 1.74; P 2.08 4.14 1.81; P -3.71 7.76 1.80; P 3.72 7.18 1.71; P 6.97 1.64 1.86; P 8.68 0.53 2.90; P -1.24 3.52 1.84"}}, {"copies": 16, "per_nm²": 18.8, "each_further_copy_eV": {"rev-vdW-DF2": -0.11, "r²SCAN+rVV10": -0.04, "optB88-vdW": -0.04, "RPBE": 0.36, "range": "0.47 eV, 342% of their mean size (0.07 eV without RPBE)", "signs": "differ, but only by RPBE's"}, "mean_of_all_copies_eV": {"rev-vdW-DF2": -0.87, "r²SCAN+rVV10": -0.72, "optB88-vdW": -0.75, "RPBE": -0.34}, "in_rev-vdW-DF2": {"copies_by_their_bonds": {"P to 3 Co": 12, "no bond to the slab": 4}, "bonds_to_the_slab_Å": {"P–Co": "2.16 to 2.66"}, "to_the_nearest_other_copy_Å": "2.27 to 2.47", "contacts_of_bonding_length_between_copies": {"P–P": 27}, "mean_bader_charge_e": -0.06, "work_function_eV": 4.63, "moment_of_the_cell_μB": {"clean": 106.89, "with_it": 95.77}, "largest_move_of_a_slab_atom_Å": 0.13, "the_last_copy_is_bonded": "P to 3 Co", "the_last_copy's_wavenumbers_cm-1": "258 283 357", "structure_Å": "P 0.95 6.61 1.80; P -0.80 3.83 1.76; P 5.75 3.83 1.76; P 2.48 3.97 1.80; P 0.04 1.41 1.81; P 4.94 1.42 1.81; P -3.92 7.75 1.88; P -2.48 5.74 1.81; P 7.44 2.86 2.99; P 7.44 0.92 1.76; P -1.05 7.76 1.87; P 4.17 4.75 3.12; P 0.79 4.77 3.12; P 2.48 1.66 1.88; P 2.46 7.67 3.12; P 4.00 6.60 1.80"}}], "denser_layers": "With 17 copies PET-MAD's relaxations left no such layer: a copy rose out of contact with the slab (32 starts). DFT didn't try that count. So the last row is where the search ended, and a real layer may saturate before or after it.", "whether_the_methods_agree_on_further_copies": {"margin_eV": 0.05, "on_each_member's_sign": {"agree": 6, "disagree": 3}, "on_each_pair's_order": {"agree": 30, "disagree": 3, "too_close_to_tell": 3}}, "doubts": ["Some of these results are doubtful; see the notes after them."], "notes_on_the_results": {"doubts": ["The layer of 4 changes the cell's moment by -7.6 μB in rev-vdW-DF2, but by -3.5 in r²SCAN+rVV10, so their magnetic states may differ.", "The layer of 6 changes the cell's moment by -10.1 μB in rev-vdW-DF2, but by -3.4 in r²SCAN+rVV10, so their magnetic states may differ.", "The layer of 8 changes the cell's moment by -12.1 μB in rev-vdW-DF2, but by -4.2 in r²SCAN+rVV10, so their magnetic states may differ.", "The layer of 9 changes the cell's moment by -12.6 μB in rev-vdW-DF2, but by -5.4 in r²SCAN+rVV10, so their magnetic states may differ.", "The layer of 10 changes the cell's moment by -12.0 μB in rev-vdW-DF2, but by -6.1 in r²SCAN+rVV10, so their magnetic states may differ.", "The layer of 12 changes the cell's moment by -12.4 μB in rev-vdW-DF2, but by -7.4 in r²SCAN+rVV10, so their magnetic states may differ.", "The layer of 14 changes the cell's moment by -10.6 μB in rev-vdW-DF2, but by -5.7 in r²SCAN+rVV10, so their magnetic states may differ.", "The layer of 16 changes the cell's moment by -11.1 μB in rev-vdW-DF2, but by -5.2 in r²SCAN+rVV10, so their magnetic states may differ."]}, "run_times": ["a search for a fragment's layers with the learned potential PET-MAD (84 atoms): 2,662 s on 16 vCPUs (Intel Xeon).", "anneals by molecular dynamics, and relaxations with a learned potential, and not DFT, 9 runs (65 to 80 atoms): 95 to 159 s each on one shared H100.", "relaxations with a learned potential, and not DFT, 9 runs (65 to 80 atoms): 1 to 2 s each on one shared H100.", "rev-vdW-DF2 relaxation of a slab in our DFT code, 37 runs (64 to 80 atoms): 82 to 864 s each on 16 vCPUs (AMD EPYC, Intel Xeon).", "rev-vdW-DF2 single point on a slab in our DFT code, with a search for lower electronic states, 11 runs (64 to 80 atoms): 132 to 445 s each on 16 vCPUs (AMD EPYC, Intel Xeon).", "r²SCAN+rVV10 single point on a slab in our DFT code, with a search for lower electronic states, 10 runs (64 to 80 atoms): 241 to 1,068 s each on 16 vCPUs (AMD EPYC, Intel Xeon).", "optB88-vdW single point on a slab in our DFT code, with a search for lower electronic states, 10 runs (64 to 80 atoms): 149 to 516 s each on 16 vCPUs (AMD EPYC, Intel Xeon).", "RPBE single point on a slab in our DFT code, with a search for lower electronic states, 10 runs (64 to 80 atoms): 124 to 495 s each on 16 vCPUs (AMD EPYC, Intel Xeon).", "rev-vdW-DF2 force constants of an adsorbate by finite differences in our DFT code, 9 runs (65 to 80 atoms): 111 to 265 s each on 16 vCPUs (AMD EPYC, Intel Xeon)."]}